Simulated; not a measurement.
{"formula": "VO(PO4)", "space_group": "P4/n", "property": "Raman spectrum", "method": {"name": "harmonic modes at Γ, from force constants by displacements in r²SCAN+rVV10, and Born charges and Raman tensors by perturbation theory in r²SCAN, with Placzek's formula for a powder's areas at 532 nm and 300 K, off resonance", "program": "The DFT code, with our own scripts for the modes, their symmetries and their areas", "known_error": "In our tests on 40 insulators, half of 110 measured Raman lines were met within 1.4%, and nine in ten within 7%; the line of largest area was the one that is measured strongest in 8 of 10 crystals (whose spectra we took from memory), and no efficiency was set against a measured one."}, "notes": ["Strongest means of largest area. Widths aren't calculated, and a narrow line may stand taller.", "Only a few kinds of bond are examined in naming a mode's motion, so it may also stretch others.", "The remaining notes are on the crystal's structure and ground state.", "The gap in r²SCAN+rVV10 is typically 20 to 30% too narrow, by our tests."], "caution": "Some of these results are doubtful; see the notes after them.", "values": {"lines_allowed_by_symmetry": 15, "strongest_line_cm-1": 927, "strongest_line_percent_of_area": 31, "strongest_line_efficiency_1e-9_per_cm_per_sr": 730, "total_efficiency_1e-9_per_cm_per_sr": 2300, "lines": [{"frequency_cm-1": 80, "symmetry": "Ag", "area_percent_of_strongest": 1, "kinetic_energy_and_motion": "O 100%"}, {"frequency_cm-1": 112, "symmetry": "Eg", "area_percent_of_strongest": 9, "kinetic_energy_and_motion": "O 49%, V 44%"}, {"frequency_cm-1": 133, "symmetry": "Bg", "area_percent_of_strongest": 22, "kinetic_energy_and_motion": "O 61%, P 39%"}, {"frequency_cm-1": 197, "symmetry": "Ag", "area_percent_of_strongest": 11, "kinetic_energy_and_motion": "V 72%, O 28%"}, {"frequency_cm-1": 222, "symmetry": "Eg", "area_percent_of_strongest": "<1", "kinetic_energy_and_motion": "O 72%, P 25%"}, {"frequency_cm-1": 313, "symmetry": "Eg", "area_percent_of_strongest": 19, "kinetic_energy_and_motion": "O 78%, V 18%"}, {"frequency_cm-1": 432, "symmetry": "Eg", "area_percent_of_strongest": 1, "kinetic_energy_and_motion": "O 92%"}, {"frequency_cm-1": 473, "symmetry": "Bg", "area_percent_of_strongest": 10, "kinetic_energy_and_motion": "O 99%"}, {"frequency_cm-1": 547, "symmetry": "Ag", "area_percent_of_strongest": 32, "kinetic_energy_and_motion": "O 95%"}, {"frequency_cm-1": 588, "symmetry": "Eg", "area_percent_of_strongest": 3, "kinetic_energy_and_motion": "O 54%, V 25%, P 21%"}, {"frequency_cm-1": 621, "symmetry": "Bg", "area_percent_of_strongest": 1, "kinetic_energy_and_motion": "O 78%, P 22%"}, {"frequency_cm-1": 927, "symmetry": "Bg", "area_percent_of_strongest": 100, "kinetic_energy_and_motion": "O 62%, P 38%; stretches P–O"}, {"frequency_cm-1": 975, "symmetry": "Eg", "area_percent_of_strongest": 8, "kinetic_energy_and_motion": "O 55%, P 43%; stretches P–O"}, {"frequency_cm-1": 1024, "symmetry": "Ag", "area_percent_of_strongest": 52, "kinetic_energy_and_motion": "O 79%, V 21%; stretches V–O"}, {"frequency_cm-1": 1033, "symmetry": "Ag", "area_percent_of_strongest": 51, "kinetic_energy_and_motion": "O 98%; stretches P–O"}], "optical_modes_by_where_symmetry_allows_them": {"Raman": "5Ag + 4Bg + 6Eg", "infrared": "5Au + 5Eu", "neither Raman nor infrared": "3Bu"}, "mean_electronic_permittivity": 4.21}, "structure": {"origin_choice": 2, "cell": {"a": 6.16, "c": 4.156}, "sites": [["V", "2c", 0.25, 0.25, 0.1235], ["P", "2a", 0.25, 0.75, 0], ["O", "2c", 0.25, 0.25, 0.7458], ["O", "8g", 0.0486, 0.7272, 0.7845]], "relaxed_in": "r²SCAN+rVV10", "starting_structure": "a calculated one from the Materials Project"}, "ground_state": {"method": "r²SCAN+rVV10", "program": "dft", "energy_above_hull_meV_per_atom": 21, "magnetic_order": "none"}, "notes_on_the_results": {"notes": ["In the vibration at 927 cm⁻¹, with the largest move of an atom taken as 0.1 Å, the first-order changes of length include −0.15 to +0.15 Å for P–O (1.54 Å long).", "For the three strongest lines, the sites with at least 15% of the kinetic energy are: O2 (62%) and P (38%) in the Bg line at 927 cm⁻¹; O1 (65%) and V (21%) in the Ag line at 1024 cm⁻¹; O2 (86%) in the Ag line at 1033 cm⁻¹. An element's sites are numbered in the structure's order.", "With a least direct gap of only 2.06 eV in r²SCAN+rVV10, the Raman strengths are rough, and in our test a gap of 1.2 eV gave ZnO the wrong strongest line. They grow fast as a gap narrows, so any error in the gap shows in them, and a laser of 2.33 eV that is near the real gap, or above it, gives other strengths, by resonance.", "A separate calculation of its harmonic spectrum, by frozen waves, found no imaginary mode at its own wavevectors.", "The remaining notes are on the crystal's structure and ground state.", "The crystal lies 21 meV per atom above another structure of this formula, one from the Materials Project in space group P4/n too but with its atoms arranged differently."]}, "run_times": {"this_property": ["r²SCAN+rVV10 finite-difference Γ-point phonons with their ground state (14 atoms, 90 k-points): 35 s on 16 vCPUs (AMD EPYC).", "r²SCAN DFPT permittivity and Born charges with their ground state (14 atoms, 90 k-points, further k-points of its own for the field's response): 10 s on 16 vCPUs (AMD EPYC).", "r²SCAN DFPT Raman tensors and χ⁽²⁾ with their ground state (14 atoms, 96 k-points, further k-points of its own for the field's response): 49 s on 16 vCPUs (AMD EPYC).", "Together these used 25 vCPU-minutes."]}}